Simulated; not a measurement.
{"formula": "Ba2MgIr4Ge4", "space_group": "Cmcm", "property": "barrier to an atom's migration", "of": {"atom": "Ge", "mechanism": "interstitial", "path": "the easiest"}, "method": {"name": "r²SCAN in a supercell, on paths from nudged elastic bands in the learned potential PET-MAD", "program": "The DFT code, with UPET 0.3.1 and ASE 3.30 for the paths", "known_error": ""}, "notes": ["The barrier is the least energy, above the lowest form of one isolated interstitial, at which the hops that were found join into an endless path. The energy to make the interstitial, its binding to other defects, and zero-point motion are left out.", "The supercell has 66 atoms and repeats every 11.1 Å, with the crystal's lattice held. The interstitial is neutral, since the crystal is a metal.", "The potential's own figures, the hops' lengths and the size corrections come from structures that the learned potential PET-MAD relaxed and DFT didn't. The potential was trained on r²SCAN.", "Each energy has its own size correction, for the strain between the defect and its periodic copies, which the potential finds in a cell of 264 atoms.", "The search follows a limited number of forms and hops, and can miss a lower path.", "Fixed settings of the search for hops, unless a run says otherwise: BFGS relaxes the defect's forms to 0.015 eV/Å or for 150 steps, whichever comes first. Each hop is first relaxed halfway along, in up to 5 of the roomiest ways past the atoms in between. Only hops that may bear on a barrier, and a few more, get a band, by one of those ways. Another way gets one only if its middle lies below that band's top, so a lower way can be missed. A band starts with 5 to 9 images between its ends, and has springs of 1 eV/Å² and the improved tangent. FIRE moves it to 0.3 eV/Å or for 25 steps, and then, with its top image climbing and looser limits for the others, to 0.04 eV/Å or for 80 steps. A band that passes a resting place is split there. A top image that hasn't settled is then moved on its own, by BFGS. A hop is given up if its ends relax to other places, if over 0.12 eV/Å is left on its top image, or if an atom jumps over 2.2 Å between images. In a larger cell BFGS relaxes each form and saddle to 0.01 eV/Å or for 110 steps, with a saddle kept from moving along its unstable mode, or along its band if none is found. It counts as lost there if its fastest atom's distance to one of its 4 nearest neighbours changes by over 0.3 Å. Any band still running 120 minutes into the search is stopped, and so is any relaxation at 180 minutes.", "Fixed settings of the denser bands in PET-MAD: up to 12 hops that still have no saddle, and may decide the easiest path or the barrier that was asked for, get such bands from two starts, and keep the lower. Those have 7 to 35 images between their ends, whatever number the run has set, and springs of 5 eV/Å². FIRE moves them whole for up to 250 steps, and only then do their top images climb, by BFGS. They are given up 220 minutes into the search, and in this potential the search's other two limits on time are 180 minutes longer than usual.", "Fixed settings of DFT's correction of a hop: it takes up to 10 quasi-Newton steps, which start from the potential's force constants and move no atom over 0.2 Å. They end once the next is predicted to change the energy by under 0.02 eV, or 0.06 after the last that is allowed, and that change is added. A saddle whose first forces reach 0.15 eV/Å (rms) is also tested by a step off it, if any step is left.", "The values leave out spin–orbit coupling."], "values": {"barrier_eV": 0.59, "path_crosses_the_crystal": "along b", "hops_calculated_in_DFT": [{"between": "two like interstitial sites", "atoms_move_by_Å": [2.62, 2.05], "saddle_above_the_lowest_form_eV": 0.59}], "neighbours_of_the_atom_that_moves_farthest": {"at_the_limiting_saddle": "2 Ir at 2.32 Å and 2 Ge at 2.52 to 2.73 Å", "nearest_other_atom_there": "Mg at 2.78 Å", "nearest_Ir_there_had_they_not_moved": "2.29 Å"}, "size_correction_in_the_barrier_eV": 0.04, "by_the_learned_potential_alone": {"barrier_eV": 0.53, "energies_along_the_limiting_hop_without_size_correction_eV": [0.0, 0.18, 0.37, 0.46, 0.49, 0.25, 0.01], "limiting_hop_bows_by_Å": 0.0}}, "structure": {"cell": {"a": 11.129, "b": 7.135, "c": 11.596}, "sites": [["Ba", "8e", 0.2048, 0, 0], ["Mg", "4c", 0, 0.0183, 0.25], ["Ir", "8f", 0, 0.3223, 0.6299], ["Ir", "8g", 0.1274, 0.3676, 0.25], ["Ge", "8f", 0, 0.3345, 0.0772], ["Ge", "8g", 0.1854, 0.7063, 0.25]], "relaxed_in": "r²SCAN", "starting_structure": "a calculated one from the Materials Project"}, "ground_state": {"method": "r²SCAN", "program": "dft", "energy_above_hull_meV_per_atom": 0, "magnetic_order": "none"}, "notes_on_the_results": {"notes": ["As the potential relaxes it, without DFT, the interstitial is at (0.13, 0.02, 0.75), with 2 Ge at 2.48 to 2.82 Å, 1 Mg at 2.56 Å and 4 Ir at 2.64 to 2.75 Å (1 atom of Mg has moved 1.1 Å).", "On the potential's interstitial and saddle, r²SCAN found forces of 0.22 eV/Å (rms). Relaxing them in r²SCAN moved atoms by up to 0.17 Å. That took 1 step for the interstitial and 1 step for the saddle.", "Of 16 candidate hops, the potential has a finished band for 6. The search dropped 2 of the 16 beforehand, for lying over about 5 eV halfway or for sliding to another resting place. With no correction for the cell's size, it has the limiting hop's top at 0.49 eV. The lowest hops that this calculation left to the potential are one in which 2 atoms move, but not in step, by 5.89 and 2.62 Å, with its top at 1.24 eV; one of 5.80 Å along c, at 1.57 eV; one in which 2 atoms move together, by 4.70 and 3.53 Å, at 1.67 eV. Those with no finished band include one in which 2 atoms move, by 4.70 and 4.64 Å, whose roughly relaxed middle lies at 0.99 eV.", "No barrier is given for all three directions, since one candidate hop's saddle wasn't reached or wasn't sought, and the learned potential's rough energy halfway along it, 1.35 eV in this supercell, leaves open that this hop gives a lower path, once 0.05 eV is allowed for that energy's error.", "In the supercell the potential has 0.49 eV for the saddle that limits its own easiest path, and on the same structures, with no atom moved, a second potential, PET-OMat, has 0.53 eV."]}, "run_times": {"this_property": ["The learned potential PET-MAD, relaxations and nudged elastic bands for an interstitial's hops, then single points of the smaller cell in PET-OMat (67 atoms, at least 6 paths, minima and saddles relaxed again with 265 atoms): 2.5 h on 16 vCPUs (AMD EPYC).", "The learned potential PET-MAD, finite-difference Hessian to precondition DFT's steps, 2 runs (67 atoms): 42 to 45 s each on 4 vCPUs (Intel Xeon).", "r²SCAN single point, 5 runs (67 atoms, 48 k-points): 1.9 to 3.3 min each on 16 vCPUs (AMD EPYC), summing to 12 min.", "Together these used 44 vCPU-hours."]}}